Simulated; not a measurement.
{"formula": "NaAlGe", "space_group": "P4/nmm", "property": "relaxed structure and ground state", "method": {"name": "LAK", "program": "VASP 6.6.1", "in_general": "The crystal is relaxed with density functional theory in VASP, a plane-wave PAW code, using LAK, a meta-GGA functional, with spin. DFT starts from a learned potential's guess (PET-MAD or PET-OMat) where that lies near the starting structure, and from the starting structure too where the guess goes far. A few collinear magnetic orders are tried wherever a moment survives, and the relaxation keeps the starting symmetry unless such an order lowers it. All this is at 0 K, for perfectly ordered crystals, without zero-point energy, spin–orbit coupling, a Hubbard U or long-range dispersion forces. VASP gives the energies, forces and stresses, and our own optimiser moves the atoms and the cell, with the stress corrected for the finite cutoff."}, "structure": {"origin_choice": 2, "cell": {"a": 4.155, "c": 7.353}, "sites": [["Na", "2c", 0.25, 0.25, 0.3574], ["Al", "2a", 0.75, 0.25, 0], ["Ge", "2c", 0.25, 0.25, 0.7823]], "relaxed_in": "LAK", "starting_structure": "a measured one from the Crystallography Open Database", "before_relaxation": {"space_group": "P4/nmm", "origin_choice": 2, "cell": {"a": 4.164, "c": 7.427}, "sites": [["Na", "2c", 0.25, 0.25, 0.382], ["Al", "2a", 0.75, 0.25, 0], ["Ge", "2c", 0.25, 0.25, 0.783]]}}, "values": {"volume_Å3_per_atom": 21.16, "density_g_per_cm3": 3.21, "formation_energy_eV_per_atom": -0.191, "band_gap_eV": 0.0, "magnetic_order": "none"}, "measured": ["Measured at an unlisted temperature: a = 4.164 Å and c = 7.427 Å (Zeitschrift für Naturforschung B 34, 352, 1979; COD 7221266). The relaxed volume is 1.4% smaller. In the measured cell, the relaxed fractional coordinates put every atom within 0.19 Å of its measured place. One Na atom's 4 nearest Na in the measured crystal lie at a mean of 3.43 Å, and in the relaxed one the same atoms lie at a mean of 3.61 Å. One Na atom's 4 nearest Al in the measured crystal lie at a mean of 3.52 Å, and in the relaxed one the same atoms lie at a mean of 3.35 Å. Either the calculation or the measurement may be at fault, since published coordinates are often much less sure than the cell."], "notes_on_the_results": {"notes": ["Relaxed NaAlGe: space group P4/nmm, 6 atoms in the primitive cell, 21.16 Å³ per atom, 3.21 g/cm³", "Neighbours: Na has 5 Ge (4 at 3.11 and 1 at 3.12 Å), 4 Al at 3.35 Å and 4 Na at 3.61 Å. Al has 4 Ge at 2.62 Å, 4 Al at 2.94 Å and 4 Na at 3.35 Å. Ge has 4 Al at 2.62 Å and 5 Na (4 at 3.11 and 1 at 3.12 Å).", "DFT ends in this structure both from the starting structure and from a learned potential's guess.", "Formation energy: −0.191 eV per atom, from bcc Na (space group Im-3m), fcc Al (space group Fm-3m) and Ge (space group Fd-3m).", "Magnetism: no moments survive from a start with parallel spins.", "Band gap (LAK): none, as the valence and conduction bands overlap, by at least 0.21 eV. The density of states at the Fermi level, averaged over about 0.1 eV, is 0.11 per eV per atom."]}, "run_times": {"this_calculation": ["VASP, LAK single point, 3 runs (6 atoms): from 95 s (36 k-points, spin-polarised, light settings) to 2.7 min (384 k-points) on 4 vCPUs (AMD EPYC), summing to 5.9 min.", "The learned potential PET-OMat, finite-difference Hessian to precondition DFT's relaxation, 2 runs (6 atoms): 8 to 10 s each on 4 vCPUs (Intel Xeon).", "VASP, LAK relaxation, 2 runs (6 atoms): 5.6 min (75 k-points, 5 steps) and 5.8 min (150 k-points, 4 steps) on 4 vCPUs (AMD EPYC).", "VASP, LAK single point with band energies (6 atoms, 384 k-points, bands at 433 k-points): 8.4 min on 16 vCPUs (AMD EPYC).", "Together these used 3.4 vCPU-hours."]}}